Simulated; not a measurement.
{"formula": "Au3F8", "space_group": "P2_1/c", "property": "effective masses", "method": {"name": "r²SCAN+rVV10 without spin–orbit coupling or phonons, as the bare bands' conductivity masses, averaged over each edge's carriers at 300 K", "program": "The DFT code and BoltzTraP2 26.3.1", "known_error": "We have no test on magnets or on bands as narrow as its electrons' and holes', whose masses depend strongly on the functional, and whose real carriers often hop as small polarons."}, "notes": ["The layers lie in the bc plane.", "A carrier's mass is the harmonic mean over directions.", "The distance to the next band is the least at one k-point, among the states within 0.1 eV of the edge.", "A density-of-states mass is that of one band with both spins which would hold as many carriers.", "Spin–orbit coupling on its heavy atoms can change the masses markedly.", "The moments are held in their order, which a real crystal may have lost at 300 K. Another order, even of nearly the same energy, can halve or double a heavy mass.", "Coordinates of k are in the reciprocal axes of the conventional cell.", "The remaining notes are on the crystal's structure and ground state.", "Without a U, the gap in r²SCAN+rVV10 of a compound with moments on an open d shell can be several times too narrow.", "r²SCAN+rVV10 can choose the wrong magnetic order, or give one to a crystal that really has none."], "caution": "Some of these results are doubtful; see the notes after them.", "values": {"electron_mass_mₑ": 6.7, "electron_masses_by_direction_mₑ": {"at 17° from c": 4.3, "along b": 5.9, "at 17° from the normal to the bc plane": 25}, "electron_mass_within_layers_mₑ": 5.2, "electron_density_of_states_mass_mₑ": 6.3, "effective_density_of_conduction_states_at_300_K_per_cm3": 4e+20, "conduction_bottom_at": "near k = (0.14, 0, −0.46)", "distance_to_the_next_conduction_band_of_its_spin_eV": 0.0, "distance_to_the_conduction_bottom_of_the_other_spin_eV": 0.68, "hole_mass_mₑ": 21, "hole_masses_by_direction_mₑ": {"at 11° from c": 15, "along b": 18, "at 11° from the normal to the bc plane": 44}, "hole_mass_within_layers_mₑ": 17, "hole_density_of_states_mass_mₑ": 12, "effective_density_of_valence_states_at_300_K_per_cm3": 1e+21, "valence_top_at": "Γ", "distance_to_the_next_valence_band_of_its_spin_eV": 0.0, "distance_to_the_valence_top_of_the_other_spin_eV": 0.22}, "structure": {"cell": {"a": 5.117, "b": 10.645, "c": 7.63, "beta": 132.19}, "sites": [["Au", "2a", 0, 0, 0], ["Au", "4e", 0.1346, 0.1805, 0.4523], ["F", "4e", 0.0545, 0.6553, 0.7052], ["F", "4e", 0.1832, 0.5976, 0.3599], ["F", "4e", 0.3384, 0.0223, 0.6067], ["F", "4e", 0.4178, 0.2306, 0.2468]], "relaxed_in": "r²SCAN+rVV10", "starting_structure": "a measured one from the Crystallography Open Database"}, "ground_state": {"method": "r²SCAN+rVV10", "program": "dft", "energy_above_hull_meV_per_atom": 0, "magnetic_order": "ferromagnetic", "kind_of_order_is_decided_in_this_method": false}, "notes_on_the_results": {"notes": ["The gap of these bands, 1.16 eV, is well under HSE06's, 2.70, so their edges may be other states than the real ones, or have other shapes.", "The remaining notes are on the crystal's structure and ground state.", "The magnetic order is undecided, since the lowest states are too close to rank with confidence.", "The gap depends on the order: in r²SCAN+rVV10 and on the same k-points, another state, with opposed spins and no net moment, has a gap that is 0.07 eV wider."]}, "run_times": {"this_property": ["r²SCAN+rVV10 single point with band energies, 7 runs (22 atoms, 128 k-points, spin-polarised): from 19 s (bands at 2 k-points) to 64 s (bands at 320 k-points) on 16 vCPUs (AMD EPYC), summing to 4.9 min.", "BoltzTraP2, band interpolation and Boltzmann transport (22 atoms, 8 bands, 584 irreducible k-points): 21 s on 4 vCPUs (AMD EPYC).", "Together these used 80 vCPU-minutes."]}}